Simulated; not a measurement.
{"formula": "Ca3Ga3TaSi2O14", "space_group": "P321", "property": "the elastic constants, and the bulk, shear and Young's moduli", "method": {"name": "small strains, starting from the crystal as relaxed in SCAN", "program": "VASP 6.6.1", "run_in": "SCAN", "as_run": ["VASP strained the relaxed crystal, in SCAN."], "in_general": "The cell is strained slightly along each independent direction, its atoms are relaxed, and the elastic constants are read from the stresses, in the ground state's own method and magnetic order. The moduli are Hill's means for a dense polycrystal at 0 K. They say how a perfect crystal gives at first, and nothing of when it yields or breaks. Our DFT code, VASP or ABINIT gives the forces and stresses, and our own scripts fit the constants to them. Outside our DFT code they also relax the atoms, and they correct VASP's stress for its cutoff."}, "notes": ["VASP strained the relaxed crystal, in SCAN."], "structure": {"cell": {"a": 8.087, "c": 4.968}, "sites": [["Ca", "3e", 0.4235, 0, 0], ["Ga", "3f", 0.7451, 0, 0.5], ["Ta", "1a", 0, 0, 0], ["Si", "2d", "1/3", "2/3", 0.5515], ["O", "2d", "1/3", "2/3", 0.2307], ["O", "6g", 0.0836, 0.2249, 0.236], ["O", "6g", 0.1554, 0.6789, 0.6913]], "relaxed_in": "SCAN", "starting_structure": "a measured one from the Crystallography Open Database"}, "values": {"bulk_modulus_in_GPa": 116, "shear_modulus_in_GPa": 41, "Young's_modulus_in_GPa": 109}, "notes_on_the_results": {"notes": ["Elastic constants in GPa (atoms relaxed under strains of about 1%, x along a and y in the plane of a and b): C₁₁ = 166, C₁₂ = 84.3, C₁₃ = 81.3, C₃₃ = 233, C₄₄ = 32.0, C₁₄ = −0.5.", "A polycrystal, by Hill's mean: bulk modulus 116 GPa, shear modulus 40.7 GPa, Young's modulus 109 GPa, Poisson's ratio 0.34."]}, "run_times": {"this_calculation": ["The learned potential PET-OMat, finite-difference Hessian to precondition DFT's relaxation, 5 runs (23 atoms): 13 to 19 s each on 4 vCPUs (AMD EPYC), summing to 86 s.", "VASP, SCAN relaxation in a fixed cell for the elastic constants, 5 runs (23 atoms, 72 k-points): from 11 min (3 steps) to 43 min (9 steps) on 16 vCPUs, summing to 2.6 h.", "Together these used 42 vCPU-hours."]}}